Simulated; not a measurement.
{"material": "amorphous Al₀.₇La₀.₃O₁.₅ on GaN", "family": "amorphous insulators on GaN and silicon carbide", "design": {"channel": "GaN", "host": "Al", "guest": "La", "share": 0.3, "nitrogen": 0}, "what": "one cell of amorphous Al₀.₇La₀.₃O₁.₅", "formula": "Al31La13O66", "method": "Quenched from the melt with the learned potential PET-MAD, which also gave the vibrations, and relaxed with its cell in r²SCAN (our DFT code). The gap with vibrations is from one snapshot, so its difference from the gap at rest is noisy. A gap is at Γ. It passes over one filled level for every 20 anions, and up to as many empty ones that are spread over fewer than ten atoms. Our DFT code is version 0.2.0, and VASP is version 6.6.1, in our patched build r10. PET-MAD gives forces in two ways, as the gradient of its energy and by a quicker direct prediction, which needn't agree with it. This cell was quenched with the gradient, and the glasses in the method's own check against measurements with the direct forces. The optical permittivity is from r²SCAN in VASP.", "check_against_measurements": {"summary": "Barriers for holes were compared with 18 photoemission values from three groups, mostly of simple oxides on GaN. A change of insulator within one group's values was 0.63 eV off, against 1.03 eV for predicting no change, but among the metal oxides alone it was hardly better than predicting no change. Barriers for electrons failed the same check (1.6 eV off, no better than no change), and oxynitrides, the interface's own dipole and the other properties are unchecked.", "properties": {"barrier for holes": {"bar": "missed, with an error in a change of 0.63 eV, where 0.5 was allowed and predicting no change gives 1.03", "least_change_taken_as_resolved": "0.65 eV"}}, "failed": {"barrier for electrons": "an error in a change of 1.63 eV, against a bar of 0.50 and 1.60 for predicting no change"}}, "known_limit": "Against 12 measured cases on GaN and SiC, ten of this method's conduction edges were within about 0.8 eV, as often high as low. MgO's was about 3 eV too low, and that of an oxide of Al and Ti 1.5 eV too high. So a change in the barrier for electrons between insulators was no better than predicting none.", "caveats": ["By our own rule, a cell is partly crystallised if its cations' strongest Bragg peak is over half a perfect crystal's. Glassy ones have 0.15 to 0.4 of it, and some lie between.", "The hybrid's gaps of these glasses can miss those of real films by about 2 eV either way. Silica's is 9.9 eV against a measured 8.9 (Afanas'ev and Stesmans, 2000), and MgO's barriers on GaN are 2.3 eV for holes and 0.1 for electrons, against a measured 1.2 and 2.8 (Supardan and colleagues, 2019)."], "quench_ps": 13.8, "partly_crystallised": false, "density_g_cm3": 3.998, "optical_permittivity_zz": 2.99, "gap_ev": {"r2scan": 4.226, "hse06": 5.272, "dielectric_dependent_pbe0": 6.79, "dielectric_dependent_pbe0_with_vibrations": 6.673}, "cations": {"Al": {"anions_around": 4.032, "median_bond_angstrom": 1.761}, "La": {"anions_around": 6.923, "median_bond_angstrom": 2.527}}, "largest_force_left_ev_angstrom": 0.04, "structure_from_learned_potential": {"lattice_angstrom": [[11.529, 0.0, 0.0], [0.0, 11.529, 0.0], [0.0, 0.0, 11.529]], "sites_fractional": [["La", 0.0228, 0.9349, 0.004], ["O", 0.731, 0.1072, 0.9384], ["O", 0.9188, 0.4793, 0.3612], ["Al", 0.6574, 0.8059, 0.8093], ["Al", 0.9211, 0.7644, 0.7271], ["La", 0.4066, 0.9046, 0.8891], ["O", 0.9347, 0.617, 0.6931], ["Al", 0.1379, 0.7254, 0.1524], ["Al", 0.0029, 0.8573, 0.3496], ["O", 0.9064, 0.2606, 0.77], ["Al", 0.7433, 0.4966, 0.0627], ["O", 0.1146, 0.9135, 0.4321], ["La", 0.8784, 0.2485, 0.9907], ["Al", 0.708, 0.9755, 0.0145], ["Al", 0.2883, 0.2909, 0.7864], ["Al", 0.3398, 0.5727, 0.7681], ["O", 0.6164, 0.2483, 0.3322], ["La", 0.8159, 0.9813, 0.5768], ["Al", 0.4295, 0.8992, 0.4591], ["O", 0.5276, 0.7844, 0.4973], ["O", 0.2137, 0.4116, 0.1135], ["O", 0.6123, 0.8992, 0.9226], ["O", 0.4566, 0.5415, 0.8611], ["Al", 0.1731, 0.0479, 0.3972], ["O", 0.0704, 0.591, 0.1818], ["O", 0.2728, 0.7197, 0.2238], ["Al", 0.0233, 0.5893, 0.3311], ["O", 0.4254, 0.7077, 0.0125], ["O", 0.3757, 0.2148, 0.6832], ["O", 0.549, 0.2898, 0.0627], ["O", 0.667, 0.9777, 0.1604], ["O", 0.8567, 0.2252, 0.2999], ["O", 0.3742, 0.1388, 0.1061], ["La", 0.1728, 0.2226, 0.0794], ["La", 0.1665, 0.8254, 0.6194], ["Al", 0.9562, 0.1077, 0.2805], ["O", 0.6614, 0.0471, 0.6869], ["O", 0.0084, 0.0948, 0.8985], ["O", 0.6689, 0.6722, 0.8806], ["O", 0.4658, 0.3742, 0.4927], ["Al", 0.0228, 0.157, 0.7646], ["O", 0.7436, 0.383, 0.1737], ["O", 0.2627, 0.4396, 0.7448], ["O", 0.6258, 0.5716, 0.4018], ["La", 0.4003, 0.4581, 0.07], ["Al", 0.6377, 0.122, 0.8168], ["O", 0.8241, 0.6022, 0.126], ["O", 0.7972, 0.4309, 0.9348], ["La", 0.809, 0.585, 0.5237], ["O", 0.6574, 0.2645, 0.7468], ["Al", 0.8778, 0.3774, 0.2557], ["O", 0.343, 0.2885, 0.9301], ["O", 0.2503, 0.0541, 0.2732], ["Al", 0.5029, 0.4787, 0.385], ["O", 0.0399, 0.8327, 0.2], ["O", 0.5147, 0.7942, 0.7452], ["Al", 0.3099, 0.0808, 0.6423], ["O", 0.8367, 0.8927, 0.0225], ["O", 0.1697, 0.7763, 0.0144], ["O", 0.0035, 0.1102, 0.1372], ["O", 0.6923, 0.8188, 0.3461], ["O", 0.2687, 0.9655, 0.7328], ["O", 0.5964, 0.5299, 0.042], ["Al", 0.4017, 0.7682, 0.1495], ["O", 0.2122, 0.1173, 0.5298], ["O", 0.3774, 0.5651, 0.3924], ["O", 0.3826, 0.9102, 0.103], ["O", 0.6464, 0.6186, 0.6404], ["O", 0.2398, 0.6856, 0.7909], ["Al", 0.5422, 0.6377, 0.9518], ["Al", 0.5835, 0.7142, 0.3691], ["Al", 0.5167, 0.6968, 0.6253], ["Al", 0.2828, 0.6795, 0.3731], ["O", 0.0302, 0.7964, 0.8293], ["O", 0.0951, 0.3481, 0.5604], ["Al", 0.7395, 0.1858, 0.387], ["La", 0.276, 0.4438, 0.5284], ["O", 0.1518, 0.608, 0.4176], ["Al", 0.7931, 0.2798, 0.6679], ["O", 0.1587, 0.2199, 0.7584], ["Al", 0.1281, 0.6964, 0.8932], ["O", 0.6857, 0.0459, 0.4148], ["O", 0.7851, 0.8327, 0.7339], ["O", 0.8045, 0.4285, 0.6472], ["Al", 0.6018, 0.3245, 0.2022], ["La", 0.8125, 0.7747, 0.1857], ["O", 0.4951, 0.4244, 0.2436], ["Al", 0.0735, 0.468, 0.0664], ["O", 0.9042, 0.9737, 0.3342], ["O", 0.3932, 0.6055, 0.6301], ["La", 0.5424, 0.1925, 0.5549], ["O", 0.3087, 0.8056, 0.4577], ["O", 0.475, 0.9661, 0.3219], ["O", 0.9897, 0.1088, 0.6224], ["O", 0.0597, 0.154, 0.3843], ["Al", 0.4534, 0.1972, 0.9916], ["O", 0.9797, 0.3705, 0.1468], ["O", 0.9402, 0.7165, 0.3688], ["O", 0.5058, 0.725, 0.2439], ["Al", 0.3783, 0.0215, 0.2046], ["Al", 0.0781, 0.201, 0.534], ["Al", 0.6319, 0.9559, 0.3039], ["O", 0.078, 0.5629, 0.9402], ["O", 0.7683, 0.2149, 0.5336], ["O", 0.498, 0.103, 0.8823], ["La", 0.6617, 0.4797, 0.7886], ["O", 0.9696, 0.8405, 0.6027], ["O", 0.4205, 0.0194, 0.5513], ["O", 0.0594, 0.3425, 0.9497], ["La", 0.0228, 0.4412, 0.7686]]}, "structure_after_r2scan": {"lattice_angstrom": [[11.67, -0.049, -0.252], [-0.049, 11.641, 0.07], [-0.252, 0.07, 11.313]], "sites_fractional": [["La", 0.0216, 0.9313, 0.0048], ["O", 0.7365, 0.1085, 0.9398], ["O", 0.9211, 0.4794, 0.37], ["Al", 0.6602, 0.8018, 0.8087], ["Al", 0.9219, 0.7623, 0.7216], ["La", 0.4171, 0.9061, 0.8857], ["O", 0.9412, 0.6176, 0.6875], ["Al", 0.1352, 0.7232, 0.1573], ["Al", 0.9995, 0.8553, 0.3521], ["O", 0.9061, 0.2551, 0.7741], ["Al", 0.7377, 0.4983, 0.0711], ["O", 0.1164, 0.9116, 0.43], ["La", 0.8755, 0.2541, 0.9964], ["Al", 0.7123, 0.9771, 0.0141], ["Al", 0.2888, 0.2943, 0.7786], ["Al", 0.3363, 0.5756, 0.7643], ["O", 0.615, 0.2464, 0.3365], ["La", 0.8155, 0.9841, 0.5811], ["Al", 0.432, 0.9005, 0.4589], ["O", 0.528, 0.7842, 0.4933], ["O", 0.2122, 0.4027, 0.1168], ["O", 0.6199, 0.9016, 0.916], ["O", 0.4527, 0.541, 0.8621], ["Al", 0.1738, 0.0448, 0.393], ["O", 0.0741, 0.5872, 0.1879], ["O", 0.2732, 0.7236, 0.2266], ["Al", 0.0231, 0.5893, 0.3366], ["O", 0.4238, 0.7129, 0.0055], ["O", 0.3721, 0.2154, 0.6802], ["O", 0.5469, 0.2906, 0.065], ["O", 0.6675, 0.977, 0.1583], ["O", 0.8557, 0.2228, 0.3011], ["O", 0.3731, 0.1364, 0.101], ["La", 0.1716, 0.2139, 0.071], ["La", 0.1646, 0.8256, 0.6196], ["Al", 0.952, 0.1056, 0.2784], ["O", 0.6637, 0.0488, 0.6879], ["O", 0.0393, 0.097, 0.9053], ["O", 0.6641, 0.6711, 0.8878], ["O", 0.4693, 0.3787, 0.4959], ["Al", 0.0272, 0.1613, 0.7681], ["O", 0.7404, 0.3868, 0.1858], ["O", 0.2631, 0.4422, 0.7378], ["O", 0.6243, 0.5744, 0.3981], ["La", 0.3948, 0.4523, 0.0673], ["Al", 0.6385, 0.1233, 0.8169], ["O", 0.8252, 0.6017, 0.1309], ["O", 0.7834, 0.4296, 0.943], ["La", 0.806, 0.5836, 0.5226], ["O", 0.6567, 0.265, 0.7454], ["Al", 0.8788, 0.3772, 0.2636], ["O", 0.3438, 0.2888, 0.9263], ["O", 0.2519, 0.0532, 0.2703], ["Al", 0.5013, 0.483, 0.3859], ["O", 0.0373, 0.8275, 0.2016], ["O", 0.5173, 0.7933, 0.7413], ["Al", 0.3193, 0.0774, 0.6382], ["O", 0.8372, 0.8938, 0.0231], ["O", 0.1661, 0.7735, 0.0178], ["O", 0.9973, 0.1128, 0.1343], ["O", 0.6943, 0.818, 0.3496], ["O", 0.2775, 0.9645, 0.7311], ["O", 0.5917, 0.5318, 0.053], ["Al", 0.3951, 0.7693, 0.1443], ["O", 0.2135, 0.1109, 0.5296], ["O", 0.3787, 0.5689, 0.3886], ["O", 0.3752, 0.9108, 0.098], ["O", 0.6419, 0.6166, 0.6397], ["O", 0.2329, 0.6812, 0.7886], ["Al", 0.5385, 0.6369, 0.956], ["Al", 0.5832, 0.7166, 0.366], ["Al", 0.5143, 0.6959, 0.6225], ["Al", 0.2849, 0.6833, 0.3791], ["O", 0.0299, 0.7961, 0.8286], ["O", 0.1035, 0.3435, 0.5428], ["Al", 0.7406, 0.1842, 0.3874], ["La", 0.2738, 0.4422, 0.5193], ["O", 0.1554, 0.6129, 0.424], ["Al", 0.791, 0.2822, 0.672], ["O", 0.1513, 0.241, 0.7586], ["Al", 0.1269, 0.6946, 0.8934], ["O", 0.6908, 0.0443, 0.413], ["O", 0.7854, 0.824, 0.7315], ["O", 0.8026, 0.4298, 0.6532], ["Al", 0.6001, 0.3278, 0.2068], ["La", 0.8077, 0.7729, 0.1854], ["O", 0.4917, 0.421, 0.2461], ["Al", 0.0733, 0.4647, 0.0724], ["O", 0.9037, 0.9706, 0.3298], ["O", 0.3885, 0.611, 0.6272], ["La", 0.5435, 0.1968, 0.5487], ["O", 0.3109, 0.8097, 0.4622], ["O", 0.4779, 0.9655, 0.3198], ["O", 0.9952, 0.1095, 0.6241], ["O", 0.0614, 0.1483, 0.3802], ["Al", 0.4536, 0.1972, 0.9903], ["O", 0.9744, 0.3748, 0.1526], ["O", 0.9405, 0.7138, 0.3709], ["O", 0.5076, 0.7307, 0.2357], ["Al", 0.3763, 0.0198, 0.2017], ["Al", 0.0834, 0.1962, 0.5318], ["Al", 0.6332, 0.953, 0.3027], ["O", 0.0808, 0.5602, 0.9418], ["O", 0.7688, 0.2161, 0.5362], ["O", 0.5025, 0.1061, 0.8825], ["La", 0.6537, 0.4786, 0.7888], ["O", 0.9652, 0.8425, 0.5969], ["O", 0.4265, 0.0222, 0.5483], ["O", 0.0508, 0.3452, 0.9541], ["La", 0.0285, 0.4392, 0.7677]]}, "run_times": ["r²SCAN and HSE06 on the channel's crystal in our DFT code (4 atoms): 11 s on 16 vCPUs (Intel Xeon).", "melt and quench of the insulator on the channel with PET-MAD, 10 runs (292 atoms): 901 to 1,461 s each on 16 vCPUs (AMD EPYC, Intel Xeon).", "r²SCAN relaxation of the stack in our DFT code, 10 runs (382 atoms): 425 to 1,135 s each on 16 vCPUs (AMD EPYC, Intel Xeon).", "melt, quench and vibrations of the glass with PET-MAD, on its energy's gradient, 6 runs (110 atoms): 4,251 to 4,314 s each on 4 vCPUs (AMD EPYC).", "r²SCAN relaxation of the glass in our DFT code, 6 runs (110 atoms): 75 to 379 s each on 16 vCPUs (AMD EPYC, Intel Xeon).", "levels of the glass in our DFT code, once with HSE06 and twice with dielectric-dependent PBE0, 6 runs (110 atoms): 180 to 323 s each on 16 vCPUs (AMD EPYC)."]}